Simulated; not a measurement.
{"formula": "Sr4CaCr2O6S2", "space_group": "P-4m2", "property": "relaxed structure and formation energy", "method": {"name": "r²SCAN", "program": "dft", "known_error": "On oxides and halides in our tests, it missed measured formation enthalpies by 0.07 eV per atom and volumes by 1% on average. Its competing phases and elements may have used any of our builds. Put on one zero, their energies agreed within 0.13 meV per atom in nine of ten, but about one magnetic run in fifty ended in another state."}, "notes": ["A learned potential took the relaxation's first steps, and DFT finished it. No distortion of lower symmetry was looked for, except any that an order of spins or orbitals brings, so the crystal may be unstable against one.", "The hull is built from a list of measured and predicted phases of these elements, in the same method. Most of those were relaxed by a learned potential and then loosely by DFT, which in a few left the potential's cell as it was.", "In our tests the cohesive energies of 22 transition metals missed by 0.4 eV per atom on average, and a compound carries its elements' errors in proportion.", "A label such as Sr1 counts that element's sites, in the structure's order.", "Our list of phases has no other structure of this formula, so none was compared.", "The relaxed crystal is itself among the listed phases, one from the Materials Project.", "Its gap is called direct or indirect in the zone of the magnetic cell, which is twice as large as the crystal's primitive cell and folds its bands.", "r²SCAN can choose the wrong magnetic order, or give one to a crystal that really has none."], "caution": "Some of these results are doubtful; see the notes after them.", "values": {"formation_energy_eV_per_atom": -2.654, "energy_above_hull_meV_per_atom": 80, "cohesive_energy_eV_per_atom": 5.27, "band_gap_eV": 1.78, "gap_is_direct": false, "least_direct_gap_eV": 1.84, "density_g_per_cm3": 4.33, "volume_Å3_per_atom": 16.74, "magnetic_order": "antiferromagnetic", "kind_of_order_is_decided_in_this_method": true, "net_moment_μB_per_formula_unit": 0.0, "dimensions_of_bonding": 3, "is_polar": false, "nearest_neighbours_Å": {"Cr–O": 1.88, "Sr–O": 2.45, "Ca–S": 2.71}, "neighbours": {"Sr1": "4 O (2 at 2.52 and 2 at 2.53 Å) and 4 S at 3.15 Å", "Sr2": "9 O (1 at 2.45, 4 at 2.71 and 4 at 2.78 Å)", "Ca": "4 S at 2.71 Å [CaS₄ tetrahedron, angles 92 to 119°]", "Cr": "5 O (1 at 1.88 and 4 at 1.97 Å) [CrO₅ square pyramid]", "O1 and O2": "2 Cr at 1.97 Å (166° apart) and 4 Sr at 2.52 to 2.71 Å", "O3": "1 Cr at 1.88 Å and 5 Sr (1 at 2.45 and 4 at 2.78 Å)", "S": "2 Ca at 2.71 Å (92° apart) and 4 Sr at 3.15 Å"}, "shortest_distances_of_other_pairs_Å": {"Sr–Cr": 3.21, "Sr–Sr": 3.47, "Sr–Ca": 3.91, "Ca–Ca": 3.91, "Cr–Cr": 3.91}, "lowest_mixture_of_other_formulas": [{"formula": "Sr3Cr2O6", "space_group": "R-3c", "share_of_atoms": 0.367, "formation_energy_eV_per_atom": -2.79, "structure_is_from": "our own calculations"}, {"formula": "SrS", "space_group": "Fm-3m", "share_of_atoms": 0.267, "formation_energy_eV_per_atom": -2.464, "structure_is_from": "the Materials Project"}, {"formula": "SrCr2O4", "space_group": "Pmmn", "share_of_atoms": 0.233, "formation_energy_eV_per_atom": -2.68, "structure_is_from": "the Materials Project"}, {"formula": "CaO", "space_group": "Fm-3m", "share_of_atoms": 0.133, "formation_energy_eV_per_atom": -3.219, "structure_is_from": "the Materials Project"}], "energy_above_that_mixture_meV_per_atom": 80}, "structure": {"cell": {"a": 3.913, "c": 16.397}, "sites": [["Sr", "2g", 0, 0.5, 0.2062], ["Sr", "2g", 0, 0.5, 0.4179], ["Ca", "1a", 0, 0, 0], ["Cr", "2g", 0, 0.5, 0.6817], ["O", "2e", 0, 0, 0.3034], ["O", "2f", 0.5, 0.5, 0.3036], ["O", "2g", 0, 0.5, 0.5671], ["S", "2g", 0, 0.5, 0.8857]], "relaxed_in": "r²SCAN", "before_relaxation": {"source": "a calculated one from the Materials Project", "space_group": "P-4m2", "cell": {"a": 3.97, "c": 16.552}, "sites": [["Sr", "2g", 0, 0.5, 0.2047], ["Sr", "2g", 0, 0.5, 0.4181], ["Ca", "1a", 0, 0, 0], ["Cr", "2g", 0, 0.5, 0.682], ["O", "2e", 0, 0, 0.3015], ["O", "2f", 0.5, 0.5, 0.3018], ["O", "2g", 0, 0.5, 0.5659], ["S", "2g", 0, 0.5, 0.8871]]}}, "notes_on_the_results": {"notes": ["Through its 4 O and 4 S, Sr1 shares faces with 5 Sr, edges with 2 Ca and 4 Cr, and corners with 8 Sr and 4 Ca. Through its 9 O, Sr2 shares faces with 5 Sr and 4 Cr, edges with 4 Sr, and corners with 8 Sr and 1 Cr. Through its 4 S, Ca shares edges with 4 Sr, and corners with 8 Sr and 4 Ca (Ca–S–Ca 92°). Through its 5 O, Cr shares faces with 4 Sr, edges with 4 Sr, and corners with 1 Sr and 4 Cr (Cr–O–Cr 166°).", "The formation energy is relative to fcc Sr (ferromagnetic in r²SCAN, unlike the real metal; the moments lower that metal by about 8 meV per Sr atom), fcc Ca, antiferromagnetic bcc Cr, O₂ molecules and orthorhombic S₈.", "Without a U, the gap in r²SCAN of a compound with moments on an open d shell can be several times too narrow."]}, "run_times": {"relaxation_and_ground_state": ["The learned potential PET-OMat, first guess at the structure, which DFT may not use (15 atoms): 10 s on 4 vCPUs (AMD EPYC).", "r²SCAN single point, 10 runs: from 9 s (15 atoms, 32 k-points, light settings) to 42 s (15 atoms, 196 k-points, spin-polarised) on 4 vCPUs (AMD EPYC), summing to 4.0 min.", "r²SCAN single point, 4 runs (spin-polarised): from 9 s (30 atoms, 16 k-points, light settings) to 32 s (30 atoms, 100 k-points) on 16 vCPUs (AMD EPYC), summing to 75 s.", "r²SCAN relaxation (15 atoms, 32 k-points, spin-polarised, 6 steps): 27 s on 4 vCPUs (AMD EPYC).", "r²SCAN relaxation (30 atoms, 16 k-points, spin-polarised, 6 steps): 30 s on 16 vCPUs (AMD EPYC).", "r²SCAN single point with band energies, 2 runs (30 atoms, 100 k-points, spin-polarised): 40 s (bands at 12 k-points) and 49 s (bands at 39 k-points) on 16 vCPUs (AMD EPYC).", "Together these used 70 vCPU-minutes."]}}